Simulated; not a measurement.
{"formula": "MnTa4S10", "space_group": "R3m", "property": "magnetic ground state among collinear orders", "method": {"name": "r²SCAN+rVV10", "program": "dft", "known_error": "On metals of V to Ni other than oxides and halides in our tests, it told rightly whether a magnet has a net moment or is an antiferromagnet in 82 of 96, made strong magnets' net moments 14% too large on average, and gave moments to 13 of 22 that have no magnetic order. Its competing phases and elements may have used any of our builds. Put on one zero, their energies agreed within 0.13 meV per atom in nine of ten, but about one magnetic run in fifty ended in another state."}, "notes": ["The moments are spins alone, and a site's is that within a sphere whose radius is about 0.4 of its atom's shortest bond.", "A label such as Ta1 counts that element's sites, in the structure's order.", "The values with spin–orbit coupling rest on a further run, with no atom moved and the spins started along c. All the others leave it out.", "Moments that are too large can reverse the polarisation's sign, as they do in iron.", "In our tests, without rVV10, r²SCAN made most magnetic metals' net moments too large, a few by over half. A weak moment can be several times too large, and even a large one may not be real.", "Without a U, r²SCAN+rVV10 can turn an insulating sulfide or selenide with moments into a metal, as r²SCAN did GaV₄S₈ in our tests, though most such metals had no gap in HSE06 either."], "caution": "Some of these results are doubtful; see the notes after them.", "values": {"magnetic_order": "ferrimagnetic", "kind_of_order_is_decided_in_this_method": false, "net_moment_μB_per_formula_unit": 2.04, "magnetisation_T": 0.083, "site_moments_μB": {"Mn": [2.98, -2.98], "Ta1": 0.3, "Ta2": [0.07, -0.07], "Ta3": 0.3, "Ta4": 0.31, "S7": [0.05, -0.05], "S8": [0.05, -0.05]}, "spin_polarisation_at_fermi_level_percent": -40, "with_spin_orbit": {"sizes_of_spin_moments_μB": {"Mn": 2.97}, "net_spin_moment_μB_per_formula_unit": 0.82}, "without_it_on_the_same_k_points": {"sizes_of_spin_moments_μB": {"Mn": 2.97}, "net_spin_moment_μB_per_formula_unit": 0.18}, "list_of_orders": [{"order": "spins opposed in 2/3 of the Mn–Mn pairs at 3.32 Å and 1/3 at 30.30 Å", "energy_meV_per_magnetic_atom": -191}, {"order": "the ground state's order (spins opposed in 2/3 of the Mn–Mn pairs at 3.32 Å and 2/3 at 30.30 Å)", "energy_meV_per_magnetic_atom": -164}, {"order": "parallel spins", "energy_meV_per_magnetic_atom": 0}, {"order": "spins opposed in none of the Mn–Mn pairs at 3.32 Å and all at 30.30 Å", "energy_meV_per_magnetic_atom": 0.7}]}, "structure": {"cell": {"a": 3.32, "c": 90.733}, "sites": [["Mn", "3a", 0, 0, 0], ["Ta", "3a", 0, 0, 0.2002], ["Ta", "3a", 0, 0, 0.3979], ["Ta", "3a", 0, 0, 0.6014], ["Ta", "3a", 0, 0, 0.799], ["S", "3a", 0, 0, 0.0475], ["S", "3a", 0, 0, 0.0818], ["S", "3a", 0, 0, 0.2509], ["S", "3a", 0, 0, 0.2853], ["S", "3a", 0, 0, 0.4485], ["S", "3a", 0, 0, 0.4829], ["S", "3a", 0, 0, 0.6516], ["S", "3a", 0, 0, 0.6818], ["S", "3a", 0, 0, 0.8497], ["S", "3a", 0, 0, 0.8841]], "relaxed_in": "r²SCAN+rVV10", "starting_structure": "a calculated one, made by putting other elements into a structure from the Materials Project or the Crystallography Open Database and relaxing it with the learned potential PET-OMat"}, "ground_state": {"method": "r²SCAN+rVV10", "program": "dft", "energy_above_hull_meV_per_atom": 48}, "notes_on_the_results": {"notes": ["By their coarse meshes of k-points, the list's energies can be several meV off.", "The polarisation is averaged over about 0.1 eV, and is negative since it favours the minority spin.", "The magnetic order is undecided, since the states that were compared may fill their orbitals differently. The values are for the one that ends lowest. Spins are opposed in 2/3 of the Mn–Mn pairs at 3.32 Å.", "This is the lowest state found from 16 collinear starts. The list's distances and energies, per Mn, are from rougher runs with fewer k-points, on one structure close to the final one. With the two compared states relaxed and with the full k-points, this state lies 177 meV per Mn below parallel spins. The order that is lowest in the list ends 1.0 meV per Mn above this one.", "Parallel spins weren't found with it split alike, so the difference between the two isn't a coupling of spins alone."]}}